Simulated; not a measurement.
{"formula": "NiIn2", "space_group": "Fddd", "property": "relaxed structure and formation energy", "method": {"name": "r²SCAN", "program": "dft", "known_error": "On alloys and other crystals with few anions or none in our tests, it missed measured formation enthalpies by 0.05 eV per atom and volumes by 1.5% on average. Its competing phases and elements may have used any of our builds. Put on one zero, their energies agreed within 0.13 meV per atom in nine of ten, but about one magnetic run in fifty ended in another state."}, "notes": ["A learned potential took the relaxation's first steps, and DFT finished it. No distortion of lower symmetry was looked for, except any that an order of spins or orbitals brings, so the crystal may be unstable against one.", "The hull is built from a list of measured and predicted phases of these elements, in the same method. Most of those were relaxed by a learned potential and then loosely by DFT, which in a few left the potential's cell as it was.", "In our tests the cohesive energies of 22 transition metals missed by 0.4 eV per atom on average, and a compound carries its elements' errors in proportion.", "The states at the Fermi level are averaged over about 0.1 eV.", "A label such as In1 counts that element's sites, in the structure's order.", "The formation energy is relative to ferromagnetic fcc Ni and tetragonal In."], "structure": {"origin_choice": 2, "cell": {"a": 5.269, "b": 9.499, "c": 17.516}, "sites": [["Ni", "16g", 0.125, 0.125, 0.253], ["In", "16f", 0.125, 0.2844, 0.125], ["In", "16g", 0.125, 0.125, 0.5386]], "relaxed_in": "r²SCAN", "before_relaxation": {"source": "a calculated one from the Alexandria database", "space_group": "Fddd", "origin_choice": 2, "cell": {"a": 5.375, "b": 9.538, "c": 17.758}, "sites": [["Ni", "16g", 0.125, 0.125, 0.2529], ["In", "16f", 0.125, 0.286, 0.125], ["In", "16g", 0.125, 0.125, 0.539]]}}, "values": {"formation_energy_eV_per_atom": -0.161, "energy_above_hull_meV_per_atom": 35, "cohesive_energy_eV_per_atom": 3.31, "band_gap_eV": 0.0, "states_at_fermi_level_per_eV_per_atom": 0.36, "unenhanced_sommerfeld_coefficient_mJ_per_K2_per_mol_of_atoms": 0.85, "density_g_per_cm3": 8.74, "volume_Å3_per_atom": 18.27, "magnetic_order": "none", "dimensions_of_bonding": 3, "is_polar": false, "nearest_neighbours_Å": {"Ni–In": 2.65}, "neighbours": {"Ni": "8 In at 2.65 to 2.79 Å and 2 Ni at 2.72 Å", "In1": "4 Ni (2 at 2.65 and 2 at 2.71 Å) and 9 In at 3.03 to 3.39 Å", "In2": "4 Ni (2 at 2.73 and 2 at 2.79 Å) and 9 In (3 at 3.03, 2 at 3.27 and 4 at 3.39 Å)"}, "lowest_mixture_of_other_formulas": [{"formula": "Ni3In7", "space_group": "Im-3m", "share_of_atoms": 0.667, "formation_energy_eV_per_atom": -0.183, "structure_is_from": "the Materials Project"}, {"formula": "Ni2In3", "space_group": "P-3m1", "share_of_atoms": 0.333, "formation_energy_eV_per_atom": -0.223, "structure_is_from": "the Materials Project"}], "energy_above_that_mixture_meV_per_atom": 35}, "notes_on_the_results": {"notes": ["Another structure of this formula, one built by analogy with a form of PtIn₂, in space group Fm-3m, lies 24 meV per atom below the crystal. That structure has a formation energy of −0.186 eV per atom and 19.5 Å³ per atom, and is listed with 3 atoms in its primitive cell. On its own mesh of k-points, that structure's gap is zero in r²SCAN.", "The relaxed crystal is itself among the listed phases, one built by analogy.", "No lower state came from starting with parallel or opposed spins."]}, "run_times": {"relaxation_and_ground_state": ["The learned potential PET-OMat, first guess at the structure, which DFT may not use (12 atoms): 7 s on 4 vCPUs (Intel Xeon).", "r²SCAN single point, 7 runs (12 atoms): from 10 s (48 k-points, spin-polarised) to 27 s (160 k-points, spin-polarised, light settings) on 4 vCPUs, summing to 2.1 min.", "r²SCAN single point, 4 runs: from 11 s (12 atoms, 160 k-points, spin-polarised, light settings) to 49 s (24 atoms, 80 k-points, spin-polarised, light settings) on 16 vCPUs, summing to 86 s.", "r²SCAN relaxation, 2 runs (12 atoms): 15 s (192 k-points, 6 steps) and 16 s (480 k-points, 4 steps) on 16 vCPUs (Intel Xeon).", "r²SCAN single point with band energies (12 atoms, 240 k-points, bands at 200 k-points): 21 s on 16 vCPUs (Intel Xeon).", "Together these used 46 vCPU-minutes."]}}